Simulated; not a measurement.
{"material": "amorphous SiO₂/largely crystalline HfO₂ with an oxide layer of 50% Ag and 50% Ge", "family": "dipole layers between amorphous silica and largely crystalline hafnia", "design": {"dopant": "Ag", "codopant": "Ge", "share": 50}, "added_cations_1e14_per_cm2": {"Ag": 3.63, "Ge": 3.63}, "method": "Learned potentials made this structure. NEP89 quenched the two films, and PET-MAD relaxed them, and then, with every mass set to 25 u, melted the middle of the stack at 5000 K, held it at 3200 K for 4.5 ps, cooled it to 1400 K in 9 ps and then to 100 K, and relaxed it. r²SCAN at 500 eV (PAW, Γ point, dipole correction) then relaxed it for up to 12 steps, towards 0.12 eV/Å. Atoms tagged 0 stayed where the potentials put them, and those tagged 2 moved as one body. The undoped stacks' and crystalline oxides' values were calculated beforehand in the DFT code, with the same PAW files. A threshold shift is the vacuum step of a blank, which is the same stack with a layer of HfO₂, less this stack's.", "check_against_measurements": "This method missed its check: for six elements, differences between mean shifts were 0.32 V off, where 0.25 was allowed and predicting no change gives 0.44. That supports a large change's direction, and not its size. The other quantities are unchecked. No measured shift was compared for Ag. No measured shift was compared for Ge.", "limits": "There is no silicon channel, gate metal or fixed charge, and the layer was put at the interface by hand. The potentials have no explicit long-range electrostatics. PET-MAD's energies favour large dipoles more than r²SCAN's do, so it probably exaggerates differences between layers. The slab's free faces can set its gap. The melt's height is fixed by an assumed volume for each oxide, which the added thickness mostly repeats.", "note": "This is one small glass. Its step scatters from glass to glass by 0.6 to 1.2 V, depending on the layer, so only the mean of many is a prediction. A state's shares are as the DFT code divides it among the atoms, and another division would give other shares.", "zero_of_the_shifts": "The blank only adds HfO₂ to HfO₂, which should shift nothing, yet its vacuum step lies 0.26 ± 0.05 V from that of the stack with no layer, for an unknown cause. So the zero of these shifts is unsure by about that much, and those from the blank were mostly more negative than the measured ones.", "threshold_shift_of_all_cells_V": {"mean": -0.768, "standard_error": 0.079, "cells": 123, "mean_from_the_stack_with_no_layer": -0.512}, "r2SCAN": {"vacuum_step_hafnia_less_silica_eV": -0.365, "slab_gap_eV": 2.689, "highest_filled_state_shares": {"O": 0.4, "Si": 0.0, "Hf": 0.02, "Ge": 0.01, "Ag": 0.57}, "lowest_empty_state_shares": {"O": 0.44, "Si": 0.07, "Hf": 0.0, "Ge": 0.0, "Ag": 0.49}, "threshold_shift_V": -1.426, "largest_force_left_eV_per_angstrom": 0.903, "dopants": {"Ag": {"effective_coordination_number": 4.28, "oxygen_bond_angstrom": 2.489, "share_of_its_oxygens_on_Si": 0.41, "share_of_its_oxygens_on_Hf": 0.65}, "Ge": {"effective_coordination_number": 4.65, "oxygen_bond_angstrom": 1.817, "share_of_its_oxygens_on_Si": 0.06, "share_of_its_oxygens_on_Hf": 0.89}}, "Si_O_Si_bridges": 46, "oxygens_on_one_Si": 5, "O_O_bonds": 0}, "structure_from_the_learned_potentials": {"cell_angstrom": [10.5, 10.5, 29.0], "elements": "O O Si O Si O Si O O O O Si O Si O O Si O O O O O O Si O O O O Si O O O Si Si Si O O Si O O Si O Si O O Si Si O O Si O Si Si O Si Si O O O O O O O O O O O Si O O Si Si Hf O O Hf O Hf Hf O O O O O O Hf O Hf O O O O O Hf Hf O Hf Hf O O Hf Hf O O Hf Hf Hf O O Hf O Hf O O O O O O Hf Hf O O O Hf O Hf O O O O O O O O O O O O Hf O O O Hf Hf Ge O O O O Ag O O Ag O O Ge Ag O Ge O Ge Ag", "tags": "111000110001001010101111110011110111101001001100010100001011100110110101222222112212222211212222122111211211212111222212121211211121111121121121111111111111111111", "positions_angstrom": [[7.221, 3.142, 10.809], [4.203, 5.102, 11.879], [1.319, 7.646, 11.425], [10.055, 2.446, 9.116], [4.059, 4.326, 6.166], [10.076, 6.903, 7.958], [4.948, 6.292, 10.971], [7.753, 1.624, 13.063], [9.13, 8.247, 6.08], [6.52, 6.773, 7.921], [8.006, 0.011, 6.012], [4.279, 8.893, 10.99], [5.602, 4.932, 6.1], [1.937, 6.441, 5.858], [1.327, 7.3, 9.841], [5.473, 0.71, 6.749], [7.847, 5.671, 13.684], [7.048, 4.171, 8.153], [8.271, 6.454, 12.307], [9.766, 10.467, 7.864], [9.385, 0.577, 10.414], [5.56, 8.159, 10.009], [3.625, 9.639, 9.64], [3.031, 0.628, 9.505], [4.927, 3.67, 9.554], [10.27, 8.037, 11.683], [3.003, 5.303, 5.32], [2.064, 6.485, 7.484], [0.236, 1.509, 10.522], [7.048, 4.267, 13.241], [2.206, 3.778, 12.834], [6.372, 5.595, 10.498], [3.913, 1.186, 6.593], [8.642, 7.821, 11.51], [6.464, 4.128, 9.748], [4.825, 10.151, 11.933], [1.707, 6.199, 12.07], [9.46, 9.825, 6.374], [4.016, 6.18, 9.604], [7.665, 1.368, 8.206], [1.809, 9.397, 6.116], [8.141, 7.773, 9.923], [6.841, 5.403, 7.098], [6.835, 9.361, 8.125], [7.94, 9.084, 12.211], [2.608, 4.886, 11.776], [6.793, 7.977, 8.98], [0.389, 10.054, 5.591], [3.007, 0.001, 5.883], [4.302, 1.2, 12.009], [3.948, 2.685, 5.874], [3.673, 4.641, 9.225], [1.074, 7.456, 8.319], [0.328, 6.162, 5.553], [9.141, 1.09, 8.881], [9.542, 6.713, 6.431], [2.953, 1.222, 12.922], [3.537, 4.511, 7.647], [3.825, 1.592, 10.522], [5.357, 2.283, 12.545], [2.341, 4.322, 10.177], [3.166, 1.264, 8.038], [1.465, 8.93, 7.679], [0.533, 2.067, 11.976], [4.562, 7.54, 11.95], [2.218, 7.992, 5.354], [1.247, 2.132, 14.618], [6.899, 2.849, 12.434], [8.254, 5.712, 6.318], [1.466, 0.712, 9.905], [6.946, 0.243, 7.255], [1.721, 2.279, 13.136], [9.788, 8.887, 23.242], [2.784, 2.39, 21.673], [8.033, 4.794, 23.669], [8.037, 0.98, 22.154], [9.782, 2.392, 21.671], [4.535, 0.98, 22.157], [4.35, 5.602, 18.17], [8.157, 9.018, 19.725], [2.785, 7.638, 21.657], [1.036, 10.032, 23.674], [3.341, 7.665, 18.02], [8.039, 10.036, 23.675], [9.786, 5.111, 21.854], [6.287, 8.889, 23.246], [6.285, 10.365, 21.865], [1.038, 6.226, 22.137], [2.441, 5.659, 17.003], [2.982, 4.346, 19.048], [4.533, 10.036, 23.68], [9.582, 8.911, 17.524], [9.791, 7.638, 21.654], [2.787, 3.643, 23.255], [6.286, 3.647, 23.25], [8.034, 2.35, 23.626], [2.557, 2.438, 19.503], [9.784, 3.644, 23.253], [9.788, 10.365, 21.858], [1.052, 8.981, 19.516], [0.626, 1.83, 16.49], [7.793, 5.19, 18.448], [4.538, 2.348, 23.63], [2.346, 1.936, 17.589], [6.285, 8.026, 19.504], [1.036, 0.979, 22.153], [8.157, 10.385, 18.265], [9.602, 9.484, 14.751], [1.036, 7.59, 23.613], [9.932, 7.808, 19.475], [1.036, 4.788, 23.67], [0.996, 5.136, 18.312], [1.162, 10.408, 16.355], [4.702, 9.26, 19.821], [6.286, 5.112, 21.849], [8.039, 7.596, 23.608], [6.281, 2.391, 21.67], [2.788, 5.108, 21.856], [2.926, 8.389, 19.784], [8.037, 6.229, 22.135], [9.698, 6.153, 18.167], [4.538, 4.792, 23.671], [7.923, 6.504, 20.032], [2.786, 8.887, 23.245], [0.91, 1.266, 20.115], [6.034, 7.913, 15.966], [1.032, 2.345, 23.627], [4.563, 6.585, 19.967], [6.295, 6.628, 17.91], [6.66, 1.254, 17.917], [6.288, 7.641, 21.656], [1.056, 6.43, 19.95], [8.324, 3.506, 19.454], [8.158, 1.135, 20.042], [7.862, 4.43, 16.613], [9.258, 5.117, 14.34], [4.54, 7.595, 23.608], [4.472, 1.709, 19.906], [6.357, 2.406, 19.489], [2.786, 10.363, 21.861], [5.841, 4.173, 18.662], [6.657, 9.051, 17.612], [4.537, 6.227, 22.136], [8.054, 10.219, 13.77], [9.777, 2.265, 19.694], [7.054, 6.68, 14.685], [6.631, 9.587, 14.89], [2.45, 8.774, 11.697], [9.701, 1.376, 18.046], [3.093, 9.097, 13.812], [0.567, 3.514, 19.385], [0.229, 3.984, 16.693], [3.57, 0.138, 16.909], [9.23, 2.257, 15.441], [4.548, 6.388, 16.114], [9.262, 3.997, 15.688], [0.148, 4.634, 8.962], [4.028, 8.749, 15.728], [0.146, 9.048, 16.093], [1.284, 7.725, 15.747], [2.954, 7.31, 16.309], [7.031, 1.858, 15.829]]}, "structure_after_r2SCAN": {"cell_angstrom": [10.5, 10.5, 29.0], "elements": "O O Si O Si O Si O O O O Si O Si O O Si O O O O O O Si O O O O Si O O O Si Si Si O O Si O O Si O Si O O Si Si O O Si O Si Si O Si Si O O O O O O O O O O O Si O O Si Si Hf O O Hf O Hf Hf O O O O O O Hf O Hf O O O O O Hf Hf O Hf Hf O O Hf Hf O O Hf Hf Hf O O Hf O Hf O O O O O O Hf Hf O O O Hf O Hf O O O O O O O O O O O O Hf O O O Hf Hf Ge O O O O Ag O O Ag O O Ge Ag O Ge O Ge Ag", "tags": "111000110001001010101111110011110111101001001100010100001011100110110101222222112212222211212222122111211211212111222212121211211121111121121121111111111111111111", "positions_angstrom": [[7.111, 3.18, 10.762], [4.19, 5.375, 11.708], [1.123, 7.762, 11.459], [10.055, 2.446, 9.116], [4.059, 4.326, 6.166], [10.076, 6.903, 7.958], [4.948, 6.638, 10.727], [7.537, 1.68, 12.921], [9.13, 8.247, 6.08], [6.52, 6.773, 7.921], [8.006, 0.011, 6.012], [3.712, 9.142, 11.407], [5.602, 4.932, 6.1], [1.937, 6.441, 5.858], [1.292, 7.482, 9.864], [5.473, 0.71, 6.749], [7.714, 5.686, 13.599], [7.048, 4.171, 8.153], [8.145, 6.509, 12.263], [9.766, 10.467, 7.864], [9.391, 0.611, 10.428], [5.628, 8.021, 10.046], [3.514, 9.692, 9.868], [3.014, 0.701, 9.537], [4.866, 3.748, 9.55], [10.092, 8.104, 11.696], [3.003, 5.303, 5.32], [2.064, 6.485, 7.484], [0.19, 1.619, 10.512], [6.857, 4.342, 13.161], [2.232, 4.018, 12.839], [6.326, 5.675, 10.423], [3.913, 1.186, 6.593], [8.489, 7.884, 11.472], [6.397, 4.213, 9.722], [4.508, 10.314, 12.229], [1.619, 6.353, 12.078], [9.46, 9.825, 6.374], [3.972, 6.313, 9.416], [7.665, 1.368, 8.206], [1.809, 9.397, 6.116], [8.181, 7.807, 9.857], [6.841, 5.403, 7.098], [6.835, 9.361, 8.125], [7.728, 9.149, 12.102], [2.616, 5.115, 11.745], [6.793, 7.977, 8.98], [0.389, 10.054, 5.591], [3.007, 0.001, 5.883], [4.127, 1.391, 12.069], [3.948, 2.685, 5.874], [3.648, 4.752, 9.218], [1.074, 7.456, 8.319], [0.328, 6.162, 5.553], [9.141, 1.09, 8.881], [9.542, 6.713, 6.431], [2.708, 1.478, 12.861], [3.537, 4.511, 7.647], [3.842, 1.672, 10.515], [5.166, 2.469, 12.604], [2.3, 4.482, 10.171], [3.166, 1.264, 8.038], [1.465, 8.93, 7.679], [0.405, 2.427, 11.869], [4.267, 7.712, 11.844], [2.218, 7.992, 5.354], [0.984, 2.346, 14.511], [6.726, 2.945, 12.356], [8.254, 5.712, 6.318], [1.468, 0.844, 9.973], [6.946, 0.243, 7.255], [1.533, 2.597, 13.073], [9.466, 8.852, 22.944], [2.463, 2.355, 21.376], [7.712, 4.759, 23.371], [7.715, 0.945, 21.856], [9.461, 2.357, 21.373], [4.214, 0.945, 21.859], [4.052, 5.525, 17.844], [7.834, 8.965, 19.423], [2.463, 7.602, 21.359], [0.715, 9.997, 23.376], [3.008, 7.539, 17.69], [7.718, 10.001, 23.377], [9.465, 5.075, 21.556], [5.965, 8.854, 22.948], [5.963, 10.329, 21.567], [0.716, 6.19, 21.839], [2.132, 5.539, 16.624], [2.672, 4.328, 18.752], [4.211, 10.0, 23.382], [9.243, 8.872, 17.209], [9.47, 7.603, 21.356], [2.465, 3.608, 22.957], [5.964, 3.611, 22.952], [7.712, 2.315, 23.328], [2.252, 2.432, 19.246], [9.463, 3.609, 22.955], [9.466, 10.329, 21.56], [0.691, 8.943, 19.171], [0.406, 1.724, 16.339], [7.501, 5.142, 18.117], [4.216, 2.313, 23.332], [2.108, 1.875, 17.368], [5.946, 7.956, 19.231], [0.715, 0.944, 21.855], [7.823, 10.356, 17.985], [9.446, 9.471, 14.463], [0.714, 7.554, 23.315], [9.589, 7.76, 19.168], [0.715, 4.753, 23.372], [0.706, 5.088, 17.987], [0.943, 10.321, 16.112], [4.286, 9.182, 19.472], [5.965, 5.076, 21.551], [7.717, 7.56, 23.31], [5.96, 2.356, 21.372], [2.466, 5.073, 21.558], [2.513, 8.241, 19.444], [7.715, 6.194, 21.837], [9.388, 6.111, 17.863], [4.216, 4.757, 23.373], [7.596, 6.44, 19.728], [2.464, 8.851, 22.947], [0.609, 1.237, 19.818], [5.739, 7.886, 15.749], [0.71, 2.31, 23.329], [4.268, 6.519, 19.658], [6.024, 6.602, 17.608], [6.331, 1.228, 17.615], [5.966, 7.606, 21.358], [0.789, 6.423, 19.621], [8.033, 3.479, 19.165], [7.802, 1.097, 19.744], [7.534, 4.223, 16.328], [9.087, 5.002, 14.202], [4.218, 7.56, 23.31], [4.179, 1.666, 19.615], [6.06, 2.382, 19.198], [2.464, 10.328, 21.563], [5.56, 4.136, 18.362], [6.235, 9.061, 17.423], [4.215, 6.192, 21.838], [7.87, 10.309, 13.655], [9.483, 2.259, 19.416], [6.931, 6.682, 14.609], [6.512, 9.608, 14.808], [2.084, 8.997, 11.929], [9.406, 1.319, 17.81], [2.591, 10.017, 14.258], [0.286, 3.516, 19.16], [-0.145, 3.836, 16.547], [3.854, -0.023, 17.316], [8.957, 2.024, 15.214], [4.304, 6.268, 15.825], [8.969, 3.773, 15.448], [0.187, 4.653, 8.965], [3.782, 8.618, 15.419], [-0.112, 8.973, 15.837], [1.018, 7.674, 15.454], [2.7, 7.195, 15.948], [6.504, 1.973, 15.509]]}, "run_times": ["melt and quench of 2 cells with the learned potential PET-MAD, 64 runs (162 atoms): 2,078 to 6,622 s each on 4 vCPUs (AMD EPYC, Intel Xeon).", "r²SCAN relaxation, 127 runs (162 atoms): 109 to 910 s each on 16 vCPUs (AMD EPYC, Intel Xeon).", "HSE06 single point, 3 runs (162 atoms): 580 to 706 s each on 16 vCPUs (AMD EPYC)."]}